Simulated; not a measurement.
{"formula": "Zn2ScO2(PO4)", "space_group": "C2/c", "property": "Bader charges", "method": {"name": "r²SCAN, with Bader's analysis of the density", "program": "our DFT code", "known_error": "In our tests on over 100 crystals, our DFT code's and VASP's mean charges of an element differed by 0.01 e in the median, and by about 0.3 e at most, in perchlorates, where our DFT code's match a calculation with all the electrons."}, "notes": ["Sites are numbered by element in the order of the structure's list, and are given only where an element's atoms differ by 0.05 e or more.", "A Bader charge is not an oxidation state: in a salt it's usually smaller, and in an alloy it also counts how the atoms share the space.", "Our own script averages the atoms' charges, and gives any maximum of the density on a bond between two like atoms of a non-metal or metalloid to those atoms.", "The remaining notes are on the crystal's structure and ground state.", "The gap in r²SCAN is typically 20 to 30% too narrow, by our tests."], "caution": "The crystal's structure or ground state is in some doubt; see the notes after the results.", "values": {"mean_charges_e": {"Zn": 1.34, "Sc": 2.18, "P": 3.9, "O": -1.46}, "charges_of_unlike_sites_e": {"O1": -1.55, "O2": -1.54, "O3": -1.29}, "mean_basin_volumes_Å3": {"Zn": 11.1, "Sc": 8.4, "P": 2.6, "O": 13.7}}, "structure": {"cell": {"a": 12.086, "b": 6.051, "c": 6.545, "beta": 105.5}, "sites": [["Zn", "8f", 0.2383, 0.0975, 0.1521], ["Sc", "4e", 0, 0.8465, 0.25], ["P", "4e", 0, 0.3499, 0.25], ["O", "8f", 0.0123, 0.1895, 0.0756], ["O", "8f", 0.1008, 0.507, 0.323], ["O", "8f", 0.183, 0.0966, 0.8336]], "relaxed_in": "r²SCAN", "starting_structure": "a calculated one from the Alexandria database"}, "ground_state": {"method": "r²SCAN", "program": "our DFT code", "energy_above_hull_meV_per_atom": 71, "magnetic_order": "none"}, "notes_on_the_results": {"notes": ["The remaining notes are on the crystal's structure and ground state.", "The crystal's relaxation moved far from the starting structure."]}, "run_times": {"this_property": ["Our DFT code, r²SCAN single point with Bader charges (20 atoms, 180 k-points): 11 s on 16 vCPUs (AMD EPYC)."]}}